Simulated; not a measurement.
{"series": "Ions by the loss of Me from MMe(OAc), in the gas", "what_changes": "the central atom, M", "about": "These values are gathered from the members' own records, and the series may have further members that aren't given here. A pair of members is compared in the methods that have both. The methods disagree on it if two put it in opposite orders, each by more than any stated margin, and it's otherwise too close to tell if one is within that margin. Signs are counted likewise. A percentage is null where the mean size is within the margin. Agreement between methods doesn't show that they're right.", "quantities": [{"quantity": "the threshold at 0 K of dissociative attachment, with the electron on what is lost, in eV", "methods_and_checks": ["A threshold is the least energy that an electron has to bring for the parts at rest, with no barrier or resonance calculated, and a negative one means that the step gives out energy. Single points in PySCF, in a triple-zeta basis with diffuse functions (quadruple zeta for CCSD(T)), on ωB97X-D3(BJ) structures, with a shared spin–orbit shift and, unless the value is vertical, zero-point energy. A member may never have been made. Each ion has the lowest form that any start reached. Other isomers weren't searched for, and may lie lower. Thresholds of attachment aren't checked against measurements."], "members": [{"member": "e⁻ + ZnMe(OAc) → Zn(OAc) + CH3⁻", "ωB97M-V": 3.12, "PBE0-D3(BJ)": 3.12, "r²SCAN-D4": 3.05, "B2GP-PLYP-D3(BJ)": 3.12, "CCSD(T)": 3.16}, {"member": "e⁻ + AlMe(OAc) → Al(OAc) + CH3⁻", "ωB97M-V": 1.66, "PBE0-D3(BJ)": 2.04, "r²SCAN-D4": 2.15, "B2GP-PLYP-D3(BJ)": 1.9, "CCSD(T)": 1.78}, {"member": "e⁻ + GaMe(OAc) → Ga(OAc) + CH3⁻", "ωB97M-V": 0.96, "PBE0-D3(BJ)": 1.17, "r²SCAN-D4": 1.23, "B2GP-PLYP-D3(BJ)": 1.08, "CCSD(T)": 1.0}, {"member": "e⁻ + InMe(OAc) → In(OAc) + CH3⁻", "ωB97M-V": 0.71, "PBE0-D3(BJ)": 0.82, "r²SCAN-D4": 0.86, "B2GP-PLYP-D3(BJ)": 0.67, "CCSD(T)": 0.63}], "agreement": {"margin": 0.05, "all methods": {"on_each_member's_sign": {"agree": 4, "disagree": 0}, "on_each_pair's_order": {"agree": 6, "disagree": 0}}, "PBE0-D3(BJ) against ωB97M-V": {"on_each_member's_sign": {"agree": 4, "disagree": 0}, "on_each_pair's_order": {"agree": 6, "disagree": 0}, "mean_difference": 0.175, "mean_absolute_difference_as_percent_of_the_mean_size": 10.9, "mean_absolute_difference_in_changes_between_members_as_percent_of_their_mean_size": 15.6}, "r²SCAN-D4 against ωB97M-V": {"on_each_member's_sign": {"agree": 4, "disagree": 0}, "on_each_pair's_order": {"agree": 6, "disagree": 0}, "mean_difference": 0.21, "mean_absolute_difference_as_percent_of_the_mean_size": 15.2, "mean_absolute_difference_in_changes_between_members_as_percent_of_their_mean_size": 22.7}, "B2GP-PLYP-D3(BJ) against ωB97M-V": {"on_each_member's_sign": {"agree": 4, "disagree": 0}, "on_each_pair's_order": {"agree": 6, "disagree": 0}, "mean_difference": 0.08, "mean_absolute_difference_as_percent_of_the_mean_size": 6.2, "mean_absolute_difference_in_changes_between_members_as_percent_of_their_mean_size": 12.1}, "CCSD(T) against ωB97M-V": {"on_each_member's_sign": {"agree": 4, "disagree": 0}, "on_each_pair's_order": {"agree": 6, "disagree": 0}, "mean_difference": 0.03, "mean_absolute_difference_as_percent_of_the_mean_size": 4.3, "mean_absolute_difference_in_changes_between_members_as_percent_of_their_mean_size": 7.6}}}, {"quantity": "the threshold at 0 K of dissociative ionisation, in eV", "methods_and_checks": ["A threshold is the least energy that an electron has to bring for the parts at rest, with no barrier or resonance calculated, and a negative one means that the step gives out energy. Single points in PySCF, in a triple-zeta basis with diffuse functions (quadruple zeta for CCSD(T)), on ωB97X-D3(BJ) structures, with a shared spin–orbit shift and, unless the value is vertical, zero-point energy. A member may never have been made. Each ion has the lowest form that any start reached. Other isomers weren't searched for, and may lie lower. The check that follows covers only the members that are marked as within it. On 16 measured thresholds of dissociative ionisation (of halomethanes, three hydrides and three carbonyls), ωB97M-V is off by a mean of 0.25 eV (2.1%), which passes the limit of 3% that was set beforehand, as do its trends."], "members": [{"member": "e⁻ + ZnMe(OAc) → Zn(OAc)⁺ + CH3 + 2 e⁻", "ωB97M-V": 11.12, "PBE0-D3(BJ)": 11.04, "r²SCAN-D4": 11.01, "B2GP-PLYP-D3(BJ)": 11.04, "CCSD(T)": 11.14}, {"member": "e⁻ + AlMe(OAc) → Al(OAc)⁺ + CH3 + 2 e⁻", "ωB97M-V": 9.69, "PBE0-D3(BJ)": 9.75, "r²SCAN-D4": 9.64, "B2GP-PLYP-D3(BJ)": 9.67, "CCSD(T)": 9.79}, {"member": "e⁻ + GaMe(OAc) → Ga(OAc)⁺ + CH3 + 2 e⁻", "ωB97M-V": 9.99, "PBE0-D3(BJ)": 9.93, "r²SCAN-D4": 9.86, "B2GP-PLYP-D3(BJ)": 9.93, "CCSD(T)": 10.04}, {"member": "e⁻ + InMe(OAc) → In(OAc)⁺ + CH3 + 2 e⁻", "ωB97M-V": 9.55, "PBE0-D3(BJ)": 9.43, "r²SCAN-D4": 9.31, "B2GP-PLYP-D3(BJ)": 9.47, "CCSD(T)": 9.54}], "agreement": {"margin": 0.05, "all methods": {"on_each_member's_sign": {"agree": 4, "disagree": 0}, "on_each_pair's_order": {"agree": 6, "disagree": 0}}, "PBE0-D3(BJ) against ωB97M-V": {"on_each_member's_sign": {"agree": 4, "disagree": 0}, "on_each_pair's_order": {"agree": 6, "disagree": 0}, "mean_difference": -0.05, "mean_absolute_difference_as_percent_of_the_mean_size": 0.8, "mean_absolute_difference_in_changes_between_members_as_percent_of_their_mean_size": 11.2}, "r²SCAN-D4 against ωB97M-V": {"on_each_member's_sign": {"agree": 4, "disagree": 0}, "on_each_pair's_order": {"agree": 6, "disagree": 0}, "mean_difference": -0.132, "mean_absolute_difference_as_percent_of_the_mean_size": 1.3, "mean_absolute_difference_in_changes_between_members_as_percent_of_their_mean_size": 11.8}, "B2GP-PLYP-D3(BJ) against ωB97M-V": {"on_each_member's_sign": {"agree": 4, "disagree": 0}, "on_each_pair's_order": {"agree": 6, "disagree": 0}, "mean_difference": -0.06, "mean_absolute_difference_as_percent_of_the_mean_size": 0.6, "mean_absolute_difference_in_changes_between_members_as_percent_of_their_mean_size": 4.0}, "CCSD(T) against ωB97M-V": {"on_each_member's_sign": {"agree": 4, "disagree": 0}, "on_each_pair's_order": {"agree": 6, "disagree": 0}, "mean_difference": 0.04, "mean_absolute_difference_as_percent_of_the_mean_size": 0.4, "mean_absolute_difference_in_changes_between_members_as_percent_of_their_mean_size": 7.2}}}, {"quantity": "the threshold at 0 K of dissociative attachment, with the electron on what remains, in eV", "methods_and_checks": ["A threshold is the least energy that an electron has to bring for the parts at rest, with no barrier or resonance calculated, and a negative one means that the step gives out energy. Single points in PySCF, in a triple-zeta basis with diffuse functions (quadruple zeta for CCSD(T)), on ωB97X-D3(BJ) structures, with a shared spin–orbit shift and, unless the value is vertical, zero-point energy. A member may never have been made. Each ion has the lowest form that any start reached. Other isomers weren't searched for, and may lie lower. Thresholds of attachment aren't checked against measurements."], "members": [{"member": "e⁻ + ZnMe(OAc) → Zn(OAc)⁻ (rearranged) + CH3", "note": "Zn(OAc)⁻ has 1 stretched or broken Zn–O bond (3.13 Å). So this value isn't comparable with an intact ion's.", "ωB97M-V": 1.37, "PBE0-D3(BJ)": 1.31, "r²SCAN-D4": 1.24, "B2GP-PLYP-D3(BJ)": 1.28, "CCSD(T)": 1.46}, {"member": "e⁻ + GaMe(OAc) → Ga(OAc)⁻ + CH3", "ωB97M-V": 1.06, "PBE0-D3(BJ)": 1.01, "r²SCAN-D4": 0.95, "B2GP-PLYP-D3(BJ)": 1.05, "CCSD(T)": 1.06}, {"member": "e⁻ + InMe(OAc) → In(OAc)⁻ + CH3", "ωB97M-V": 0.56, "PBE0-D3(BJ)": 0.46, "r²SCAN-D4": 0.39, "B2GP-PLYP-D3(BJ)": 0.43, "CCSD(T)": 0.49}], "agreement": {"margin": 0.05, "all methods": {"on_each_member's_sign": {"agree": 3, "disagree": 0}, "on_each_pair's_order": {"agree": 3, "disagree": 0}}, "PBE0-D3(BJ) against ωB97M-V": {"on_each_member's_sign": {"agree": 3, "disagree": 0}, "on_each_pair's_order": {"agree": 3, "disagree": 0}, "mean_difference": -0.07, "mean_absolute_difference_as_percent_of_the_mean_size": 7.0, "mean_absolute_difference_in_changes_between_members_as_percent_of_their_mean_size": 6.2}, "r²SCAN-D4 against ωB97M-V": {"on_each_member's_sign": {"agree": 3, "disagree": 0}, "on_each_pair's_order": {"agree": 3, "disagree": 0}, "mean_difference": -0.137, "mean_absolute_difference_as_percent_of_the_mean_size": 13.7, "mean_absolute_difference_in_changes_between_members_as_percent_of_their_mean_size": 7.4}, "B2GP-PLYP-D3(BJ) against ωB97M-V": {"on_each_member's_sign": {"agree": 3, "disagree": 0}, "on_each_pair's_order": {"agree": 3, "disagree": 0}, "mean_difference": -0.0767, "mean_absolute_difference_as_percent_of_the_mean_size": 7.7, "mean_absolute_difference_in_changes_between_members_as_percent_of_their_mean_size": 14.8}, "CCSD(T) against ωB97M-V": {"on_each_member's_sign": {"agree": 3, "disagree": 0}, "on_each_pair's_order": {"agree": 3, "disagree": 0}, "mean_difference": 0.00667, "mean_absolute_difference_as_percent_of_the_mean_size": 5.4, "mean_absolute_difference_in_changes_between_members_as_percent_of_their_mean_size": 19.8}}}]}